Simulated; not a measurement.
{"formula": "Ca5TiN4F2", "space_group": "Amm2", "property": "relaxed structure and formation energy", "method": {"name": "r²SCAN", "program": "dft", "known_error": "On compounds other than oxides and halides in our tests, it missed measured formation enthalpies by 0.06 eV per atom and volumes by 1.6% on average. Its competing phases and elements may have used any of our builds. Put on one zero, their energies agreed within 0.13 meV per atom in nine of ten, but about one magnetic run in fifty ended in another state."}, "notes": ["A learned potential took the relaxation's first steps, and DFT finished it. No distortion of lower symmetry was looked for, except any that an order of spins or orbitals brings, so the crystal may be unstable against one.", "The hull is built from a list of measured and predicted phases of these elements, in the same method. Most of those were relaxed by a learned potential and then loosely by DFT, which in a few left the potential's cell as it was.", "In our tests the cohesive energies of 22 transition metals missed by 0.4 eV per atom on average, and a compound carries its elements' errors in proportion.", "A label such as Ca1 counts that element's sites, in the structure's order.", "Our list of phases has no other structure of this formula, so none was compared.", "The gap in r²SCAN is typically 20 to 30% too narrow, by our tests."], "structure": {"cell": {"a": 6.901, "b": 9.492, "c": 5.704}, "sites": [["Ca", "2a", 0, 0, 0], ["Ca", "8f", 0.2797, 0.1834, 0.4859], ["Ti", "2b", 0.5, 0, 0.0089], ["N", "4c", 0.2716, 0, 0.2116], ["N", "4e", 0.5, 0.1626, 0.8038], ["F", "4d", 0, 0.1962, 0.7547]], "relaxed_in": "r²SCAN", "before_relaxation": {"source": "a calculated one from the Alexandria database", "space_group": "Amm2", "cell": {"a": 6.984, "b": 9.56, "c": 5.746}, "sites": [["Ca", "2a", 0, 0, 0], ["Ca", "8f", 0.2816, 0.1827, 0.4813], ["Ti", "2b", 0.5, 0, 0.0033], ["N", "4c", 0.2728, 0, 0.2066], ["N", "4e", 0.5, 0.163, 0.7989], ["F", "4d", 0, 0.1939, 0.7485]]}}, "values": {"formation_energy_eV_per_atom": -1.972, "energy_above_hull_meV_per_atom": 106, "cohesive_energy_eV_per_atom": 4.97, "band_gap_eV": 2.24, "gap_is_direct": true, "least_direct_gap_eV": 2.24, "density_g_per_cm3": 3.04, "volume_Å3_per_atom": 15.57, "magnetic_order": "none", "dimensions_of_bonding": 3, "is_polar": true, "nearest_neighbours_Å": {"Ti–N": 1.94, "Ca–N": 2.23, "Ca–F": 2.33}, "neighbours": {"Ca1": "2 N at 2.23 Å and 2 F at 2.33 Å [CaN₂F₂ tetrahedron, angles 106 to 114°]", "Ca2": "3 N (1 at 2.34, 1 at 2.35 and 1 at 2.37 Å) and 2 F at 2.47 and 2.60 Å [distorted CaN₃F₂ square pyramid]", "Ti": "4 N (2 at 1.94 and 2 at 1.95 Å) [TiN₄ tetrahedron]", "N1": "1 Ti at 1.95 Å and 3 Ca (1 at 2.23 and 2 at 2.34 Å)", "N2": "1 Ti at 1.94 Å and 4 Ca (2 at 2.35 and 2 at 2.37 Å)", "F": "5 Ca (1 at 2.33, 2 at 2.47 and 2 at 2.60 Å)"}, "shortest_distances_of_other_pairs_Å": {"Ca–Ca": 3.04, "Ca–Ti": 3.37}, "lowest_mixture_of_other_formulas": [{"formula": "Ca4TiN4", "space_group": "P-1", "share_of_atoms": 0.75, "formation_energy_eV_per_atom": -1.355, "structure_is_from": "the Materials Project"}, {"formula": "CaF2", "space_group": "Fm-3m", "share_of_atoms": 0.25, "formation_energy_eV_per_atom": -4.245, "structure_is_from": "the Materials Project"}], "energy_above_that_mixture_meV_per_atom": 106}, "notes_on_the_results": {"notes": ["Through its 2 N and 2 F, Ca1 shares corners with 12 Ca (Ca–F/N–Ca 93 to 112°) and 2 Ti. Through its 3 N and 2 F, Ca2 shares edges with 4 Ca, and corners with 8 Ca (Ca–N/F–Ca 93 to 156°) and 3 Ti. Through its 4 N, Ti shares corners with 14 Ca.", "The formation energy is relative to fcc Ca, ω-Ti (lower in r²SCAN than its usual form), N₂ molecules and F₂ molecules.", "No moments survive from a start with parallel spins.", "The band gap is direct, at Γ."]}, "run_times": {"relaxation_and_ground_state": ["The learned potential PET-MAD, first guess at the structure, which DFT may not use (12 atoms): 16 s on 4 vCPUs (AMD EPYC).", "r²SCAN single point, 2 runs (12 atoms): 15 s (48 k-points, spin-polarised) and 21 s (192 k-points) on 4 vCPUs (AMD EPYC).", "r²SCAN relaxation (12 atoms, 48 k-points, 6 steps): 17 s on 4 vCPUs (AMD EPYC).", "r²SCAN single point with band energies, 2 runs (12 atoms, 48 k-points): 14 s (bands at 20 k-points) and 23 s (bands at 76 k-points) on 4 vCPUs (AMD EPYC).", "Together these used 7.1 vCPU-minutes."]}}